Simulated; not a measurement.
{"formula": "SrScSb", "space_group": "P4/nmm", "property": "optical response and colour of a metal", "method": {"name": "r²SCAN+rVV10", "program": "dft", "known_error": "In our tests on 21 metals, its reflectance near 633 nm missed the measured one by 4 percentage points in the median, but by 19 to 28 in copper, TiN and AuAl₂, and in an earlier test by 38 in VN."}, "notes": ["The spectrum is that of independent particles, without local fields or spin–orbit coupling. The free electrons' damping isn't calculated, but taken as 0.1 eV. The transitions between bands are smeared by 0.1 eV, and their lifetimes, which would smooth peaks and dips, are left out.", "A reflectance is a flat surface's at normal incidence, and the colour is that of its mirror reflection in daylight. They and ε are means over polarisations. The film is free-standing and has that mean ε, and the sunlight is AM1.5G. The sphere is far smaller than the wavelength, and a value for a range is a mean over photon energy. The dip is the lowest clear local minimum from 390 to 750 nm, and its place is only rough.", "These are the figures of the magnetic order that is given, and can change much with that order. The plasma energy and colour can be far off if the moments are false.", "The lowest plasmon is taken as the first energy at which ε₁ rises through zero with an ε₂ under 2, or under 5 if that zero is sharp. The strongest peak of energy loss can lie far higher. Over 8 eV ε₁ often grazes zero, so the plasmon can be many eV wide, and another zero could have counted. Its energy hasn't been tested against measurement.", "The remaining notes are on the crystal's structure and ground state.", "r²SCAN+rVV10 can give a metal moments that are too large, or that the real one lacks, and can choose the wrong order."], "values": {"unscreened_plasma_energy_of_free_electrons_eV": 1.94, "least_unscreened_plasma_energy_over_polarisations_eV": 1.28, "polarisation_of_plasmon_and_onset": "across c", "lowest_plasmon_eV": 13.06, "interband_onset_eV": null, "reflectance_percent": {"450 nm": 30, "550 nm": 29, "633 nm": 25, "650 nm": 26}, "permittivity_at_633_nm": {"ε1": 5.4, "ε2": 5.6}, "dip_in_reflectance": {"wavelength_nm": 620, "reflectance_percent": 25}, "interband_ε2": {"0.5 eV": 12, "0.75 eV": 13, "1 eV": 12, "1.25 eV": 12, "1.5 eV": 11, "2 eV": 5.5, "3 eV": 8.6, "5 eV": 7.5}, "colour_CIELAB": {"L*": 60, "a*": 0, "b*": -4, "C*": 4}, "sunlight_absorbed_by_an_opaque_piece_percent": 65, "daylight_through_a_10_nm_film_percent": 53, "width_of_hyperbolic_range_eV": 0.0, "absorption_of_a_small_sphere_in_water_um2_per_um3": {"400 to 700 nm": 11, "700 to 1350 nm": 8.4}, "mean_interband_ε2_from_800_to_2500_nm": 12}, "structure": {"origin_choice": 2, "cell": {"a": 4.599, "c": 8.46}, "sites": [["Sr", "2c", 0.25, 0.25, 0.3492], ["Sc", "2a", 0.75, 0.25, 0], ["Sb", "2c", 0.25, 0.25, 0.7603]], "relaxed_in": "r²SCAN+rVV10", "starting_structure": "a calculated one from the Alexandria database"}, "ground_state": {"method": "r²SCAN+rVV10", "program": "dft", "energy_above_hull_meV_per_atom": 60, "magnetic_order": "ferromagnetic"}, "notes_on_the_results": {"notes": ["The free electrons' plasma energy is 1.94 eV (2.2 across c and 1.3 along c). The plasmon is given for light polarised across c, where the crystal conducts best. That polarisation's ε₁ first rises through zero at 0.56 eV, but with an ε₂ of 13 that is too damped to count as a plasmon. The lowest zero that is sharp, or has little loss, is the plasmon at 13.06 eV.", "Up to 8 eV, the mean ε₂ of the transitions between bands has local peaks of 13 at 0.7 eV and 12 at 3.4 eV. For light polarised across c, the ε₂ of the transitions between bands is already over 1 at 0.3 eV, the lowest energy that is looked at, so no onset is given. A clear window, in which it stays under 1 just above the plasmon, is looked for only where the plasmon lies under 5 eV.", "At 633 nm, by axis, ε is 7.0 + 6.9i across c and 2.2 + 3.1i along c. Depending on the polarisation, it reflects 30% across c and 16% along c, a contrast of 14 points.", "Between 0.5 and 5 eV, a small sphere of it in water absorbs with its most prominent peak at 1.77 eV, where its cross-section for each volume is 15 μm² per μm³ and ε is −0.54 + 5.3i for the polarisation that absorbs most. By 5 eV that cross-section has risen further, to 62. The sphere's plasmon needs ε₁ near −3.5 and a small ε₂.", "From 5.26 eV to 6.04 eV, ε₁ is negative for one polarisation and positive for another, and that is the widest of several such stretches. But to count as hyperbolic it has to be larger in size than ε₂ in both, and no such range is 0.05 eV wide. Within that stretch it comes nearest at 5.74 eV, where ε is −0.78 + 5.5i across c and 0.89 + 6.3i along c."]}, "run_times": {"this_property": ["r²SCAN+rVV10 single point with independent-particle optics (6 atoms, 512 k-points, 108 bands, k·p interpolation between the k-points, spin-polarised): 4.7 min on 4 vCPUs (Intel Xeon)."]}}